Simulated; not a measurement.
{"formula": "Ag2In2TeS3", "space_group": "C2", "property": "surface energy and band edges", "of": {"face": "(0 0 1)", "terminations": ["S, with In at 0.66 Å beneath it as cut", "Ag, with Te at 0.74 Å beneath it as cut"]}, "method": {"name": "r²SCAN+rVV10 on a slab, with HSE06 for the band edges that are marked so", "program": "dft", "known_error": "In our tests on ten faces, ionisation energies were on average 0.4 eV off in HSE06 and 0.8 in r²SCAN, and up to 1.1 and 1.7 too low (MgO), and seven faces' affinities 0.3 and 0.4 eV off on average, and up to 0.9 and 1.2; the surface energy is untested."}, "notes": ["The cut breaks 7.8 Ag–S (2.54 to 2.56 Å) and 2.6 In–Te (2.75 Å) bonds per nm², for the two new faces together.", "The slab's two sides differ, so its energy and stress are their means, and any pair of numbers is in the order of the terminations.", "The slab is bare and stoichiometric. A learned potential (PET-OMat) chose its cut and starting positions, from which r²SCAN+rVV10 relaxed it, with its middle held. A reconstruction may have been missed.", "The values leave out spin–orbit coupling.", "The remaining notes are on the crystal's structure and ground state.", "r²SCAN+rVV10 puts Cu's and Ag's filled d levels too high, so such a compound's gap is typically 0.6 to 1.1 eV too narrow, and can close."], "caution": "Some of these results are doubtful; see the notes after them.", "values": {"mean_surface_energy_J_per_m2": 0.47, "ionisation_energy_eV": [5.97, 5.47], "electron_affinity_eV": [5.25, 4.74], "ionisation_energy_hse06_eV": [6.35, 5.83], "electron_affinity_hse06_eV": [5.03, 4.51], "mean_tensile_surface_stress_averaged_over_directions_N_per_m": 0.3, "outer_atoms_move_out_from_slab_middle_A": [{"S": -0.09}, {"Ag": -1.07}]}, "structure": {"cell": {"a": 13.012, "b": 5.93, "c": 6.091, "beta": 116.75}, "sites": [["Ag", "4c", 0.1423, 0, 0.8636], ["In", "4c", 0.1276, 0.4635, 0.3885], ["Te", "2a", 0, 0.7439, 0], ["S", "2b", 0, 0.2295, 0.5], ["S", "4c", 0.2488, 0.2185, 0.2667]], "relaxed_in": "r²SCAN+rVV10", "starting_structure": "a calculated one, made by putting other elements into a structure from the Materials Project or the Crystallography Open Database and relaxing it with the learned potential PET-OMat", "slab": {"atoms": 32, "thickness_A": 21.8, "surface_cell": {"a": 5.93, "b": 7.15, "gamma": 65.5}}}, "ground_state": {"method": "r²SCAN+rVV10", "program": "dft", "energy_above_hull_meV_per_atom": 43, "magnetic_order": "none"}, "notes_on_the_results": {"notes": ["Relaxing moves Ag atoms by up to 1.4 Å, so the values are of a face that has rearranged, and may no longer end as it was cut."]}, "run_times": {"this_property": ["The learned potential PET-OMat, first guess at the structure, which DFT may not use (8 atoms): 15 s on 4 vCPUs (Intel Xeon).", "The learned potential PET-OMat, screening and relaxations of candidate slabs, 4 runs (at most 128 atoms): from 37 s (1 face) to 6.4 min (15 faces) on 16 vCPUs, summing to 9.0 min.", "r²SCAN+rVV10 single point, 10 runs (cell with vacuum): from 8 s (24 atoms, 9 k-points) to 55 s (32 atoms, 20 k-points) on 16 vCPUs, summing to 5.0 min.", "r²SCAN+rVV10 single point, 6 runs: from 13 s (8 atoms, 140 k-points) to 2.3 min (24 atoms, 20 k-points, cell with vacuum) on 4 vCPUs, summing to 4.9 min.", "r²SCAN+rVV10 relaxation in a fixed cell (24 atoms, 16 k-points, cell with vacuum, 6 steps): 1.9 min on 4 vCPUs (Intel Xeon Platinum 8488C).", "r²SCAN+rVV10 relaxation in a fixed cell, 2 runs (32 atoms, 16 k-points, cell with vacuum, 6 steps): 40 to 75 s each on 16 vCPUs.", "r²SCAN+rVV10 relaxation in a fixed cell (24 atoms, 16 k-points, cell with vacuum, 6 steps): 5 s on one H100 GPU.", "r²SCAN+rVV10 single point with band energies, 2 runs (32 atoms, 20 k-points, bands at 29 k-points, cell with vacuum): 48 to 83 s each on 16 vCPUs.", "r²SCAN+rVV10 single point with band energies, 2 runs (8 atoms, bands at 1 k-point): 8 s (75 k-points) and 11 s (5×5×5 k-mesh) on 4 vCPUs (AMD EPYC).", "HSE06 single point with band energies (8 atoms, 75 k-points, bands at 2 k-points): 16 s on 16 vCPUs (AMD EPYC).", "HSE06 single point, 2 runs (24 atoms, 9 k-points, cell with vacuum): 52 to 53 s each on 16 vCPUs (AMD EPYC).", "Together these used 5.8 vCPU-hours and 5 s of an H100.", "These runs were for 6 cuts of its faces together."]}}